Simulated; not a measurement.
{"formula": "Ca2MgBi2", "space_group": "Cmc2_1", "property": "electric field gradients and quadrupole couplings", "method": {"name": "r²SCAN+rVV10", "program": "dft", "known_error": "In our tests on 74 crystals, 83 quadrupole couplings of various elements lay typically 10% from the measured ones, and within 25% four times in five, though small ones can be far off."}, "notes": ["The gradients are for atoms at rest. Vzz is the tensor's principal value of largest size. A coupling is the size of eQVzz/h, for the isotope's tabulated quadrupole moment Q (Stone, IAEA, INDC(NDS)-0833, 2021, and for Bi arXiv:2503.19488). A site's number counts its element's sites in the structure's order. The gradients are calculated with harder PAW data than usual, which can change the gradients at elements other than Bi by about a tenth.", "Spin–orbit coupling is left out, which can move the gradients at and beside Bi. In our tests it moved some heavy elements' by next to nothing, and Bi's in Bi₂Se₃ by over half.", "The remaining notes are on the crystal's structure and ground state.", "The ground state's two gaps alone don't show whether spin–orbit coupling has inverted the bands.", "Without spin–orbit coupling, the gap in r²SCAN+rVV10 of a compound of Pb, Bi or Po can be far wider than the real one, as it is in PbTe and Bi₂Te₃.", "With spin–orbit coupling a gap in r²SCAN+rVV10 is usually too narrow, unless the bands are inverted, so it needn't be nearer the real one than the gap without."], "caution": "Some of these results are doubtful; see the notes after them.", "structure": {"cell": {"a": 4.726, "b": 17.624, "c": 7.444}, "sites": [["Ca", "4a", 0, 0.023, 0], ["Ca", "4a", 0, 0.1982, 0.3198], ["Mg", "4a", 0, 0.401, 0.1697], ["Bi", "4a", 0, 0.178, 0.7752], ["Bi", "4a", 0, 0.433, 0.7798]], "relaxed_in": "r²SCAN+rVV10", "starting_structure": "a calculated one from the Open Quantum Materials Database"}, "values": {"sites": {"Ca1": {"Vzz_1e21_V_per_m2": 1.06, "asymmetry": 0.01, "isotope": "43Ca", "quadrupole_coupling_size_MHz": 1.04, "highest_NQR_line_MHz": 0.223}, "Ca2": {"Vzz_1e21_V_per_m2": 1.51, "asymmetry": 0.15, "isotope": "43Ca", "quadrupole_coupling_size_MHz": 1.49, "highest_NQR_line_MHz": 0.319}, "Mg": {"Vzz_1e21_V_per_m2": 0.91, "asymmetry": 0.66, "isotope": "25Mg", "quadrupole_coupling_size_MHz": 4.37, "highest_NQR_line_MHz": 1.22}, "Bi1": {"Vzz_1e21_V_per_m2": 18.0, "asymmetry": 0.84, "Vzz_axis": "at 58° to its shortest bond (to Mg)", "isotope": "209Bi", "quadrupole_coupling_size_MHz": 183, "highest_NQR_line_MHz": 28.7}, "Bi2": {"Vzz_1e21_V_per_m2": 16.8, "asymmetry": 0.21, "Vzz_axis": "towards a neighbouring Mg", "isotope": "209Bi", "quadrupole_coupling_size_MHz": 171, "highest_NQR_line_MHz": 28.4}}}, "ground_state": {"method": "r²SCAN+rVV10", "program": "dft", "energy_above_hull_meV_per_atom": 0, "magnetic_order": "none"}, "notes_on_the_results": {"notes": ["By Löwdin's projections, Bi1's p orbital along the axis of Vzz holds 1.46 electrons, and the two across it 1.51 each on average; Bi2's p orbital along the axis of Vzz holds 1.45 electrons, and the two across it 1.47 each on average. These counts move charge from anions to cations, so they compare only between sites with like neighbours, and to about 0.03 electron. In our tests an imbalance of under 0.2 electron followed the gradient poorly.", "Where the asymmetry is near 1, Vzz's sign and axis say little."]}, "run_times": {"this_property": ["r²SCAN+rVV10 single point with electric field gradients (10 atoms, 144 k-points, 800 eV cutoff): 1.7 min on 4 vCPUs (AMD EPYC).", "r²SCAN+rVV10 single point (10 atoms, 144 k-points): 43 s on 4 vCPUs (AMD EPYC).", "Together these used 9.7 vCPU-minutes."]}}